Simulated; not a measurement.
{"step": "CH3O* → CH3* + O*", "face": "β-Mo₂N(001)", "about": "Part of a network of reactions for the thermal atomic layer deposition of Mo2N on itself. The slab was cut from the crystal at rev-vdW-DF2's lattice (a = 4.244, c = 7.987 Å), and is 10.3 Å thick, with its lowest 67% of atoms held and Mo and N outermost. In rev-vdW-DF2 it had the lowest surface energy of 12 endings with the film's own formula, of 8 low-index faces that aren't polar, each in its smallest cell. In rev-vdW-DF2's tests of this slab with Cl, CO and an adatom, a finer k-mesh than the energies' moved an energy of adsorption by up to 0.03 eV (1.3%), a wider cell (where the site was the same) by 0.01 eV (0.4%), and more held layers by 0.01 eV (0.6%), where the percentages are of those energies' mean size. In rev-vdW-DF2 3.5% of the bulk crystal's phonon modes are imaginary, down to 125i cm⁻¹, so it may distort, though this slab didn't. By that functional's static energies this ending would take up more N wherever the film is stable, so a lone fragment here binds to a face that would probably be partly covered. Vibrations are taken on a rigid slab, so by the reduced mass the stretch of a bond to one of its N, other than H's, can be a quarter or more too low. The film is taken to be this form of the crystal, though it may grow in another, or be amorphous.", "method": "Plane-wave PAW DFT in our DFT code. rev-vdW-DF2 made the structures and vibrations, from starts that learned potentials proposed, and r²SCAN+rVV10, optB88-vdW and RPBE are single points on those structures. optB88-vdW is close kin to rev-vdW-DF2, so their agreement shows little, and RPBE has no dispersion, so it binds large fragments too weakly. A star marks what is adsorbed. Each fragment is alone in its cell on a clean face, where a film that grows is crowded and rough. Energies are electronic, with no zero-point energy unless they say so. The slab is Mo72N36, with its lowest 72 atoms held, in a cell of 1.08 nm² by 27.5 Å, with a dipole correction. Its k-mesh is 2×2 shifted for structures and 3×3 shifted for energies, which are extrapolated from a Gaussian smearing of 0.2 eV. Each energy had a search for lower electronic states. rev-vdW-DF2's also tested for a magnet, and the other methods have spin only where it found one. Wavenumbers are with the slab held still, so by the reduced mass the stretch of a bond to one of its atoms is too low, by up to about half where that atom is much the lighter. Reactants and products are each at their lowest found, and apart, from runs that aren't among those timed here. Atoms count as bonded within 1.22 times the sum of their covalent radii plus 0.1 Å, and hollows of different stacking aren't told apart.", "search": "The learned potential PET-MAD began 18 scans and 40 guesses with the bonds half made, and refined the lowest, which it also tried at 24 other places. Another learned potential climbed from 32 copies of the lowest tops. DFT tried 2 of the lowest paths, and a lower one may exist. Moves between sites and conformers are taken to be faster than the step. One calculator jumped between all these structures, which is the likely cause of any warning on its trajectory's energy.", "known_errors": ["Against 15 barriers of small molecules on Ru, Rh, Ir and NiAl, derived from measurements (three are those of functionals that match molecular beams, one of them RPBE), the mean absolute error was 0.41 eV (46% of the mean size) in rev-vdW-DF2, 0.50 (55%) in r²SCAN+rVV10, 0.35 (39%) in optB88-vdW and 0.16 (18%) in RPBE. On average rev-vdW-DF2 put the 7 from the gas 0.56 eV (77%) too low, the 5 splittings on the surface 0.29 eV (31%) too low and the 3 recombinations 0.28 eV (22%) too high. In rev-vdW-DF2, 29 differences between them of over 0.2 eV (0.87 on average) were 58% off, and 86% had the right sign. So rev-vdW-DF2 missed our pass mark (0.2 eV and 25%, with differences under 50% off and 85% right in sign). RPBE met it. Trends between faces are barely tested. No measured case had a halogen, a precursor or a large ligand, or was on Mo or a silicide.", "A random 162 steps were searched again on PET-MAD alone, about three times as hard and from another seed. In rev-vdW-DF2 its top was over 0.1 eV lower (about 14% of a typical barrier) in 24, and that much higher in 11. Only 10 of the lower ones were converged saddles that lead to the products, and those were at most 0.5 eV lower.", "As a test of the program alone, VASP made r²SCAN+rVV10 single points on the same structures for 1099 steps of smaller fragments without spin. Its barriers differed from our DFT code's by a mean 0.004 eV (0.6% of their mean size), and by at most 0.03."], "outcome": "The top is a saddle that was converged on DFT's forces, with a negative curvature along its mode. DFT relaxations from its two sides gave the structures before and after it. Those could stop at 0.05 eV/Å, so either may be a shelf and no true minimum.", "top_above_the_reactants_eV": {"rev-vdW-DF2": 1.31, "r²SCAN+rVV10": 1.52, "optB88-vdW": 1.33, "RPBE": 1.54, "range": "0.23 eV, 16% of their mean size (0.21 eV without RPBE)"}, "reaction_energy_eV": {"rev-vdW-DF2": -0.66, "r²SCAN+rVV10": -0.67, "optB88-vdW": -0.65, "RPBE": -0.4, "range": "0.27 eV, 45% of their mean size (0.02 eV without RPBE)", "signs": "agree"}, "rates": {"about": "By transition-state theory, at kT/h over the highest in free energy of the top and the two sides, with no tunnelling, diffusion or count of equivalent paths. Where two fragments meet, a constant is per site, and is to be multiplied by both coverages. The adsorbate's atoms vibrate harmonically on a rigid slab, with imaginary modes and those under 50 cm⁻¹ raised to that, which understates the entropy of what is loosely bound.", "°C": [200, 300, 400], "forward": {"rev-vdW-DF2_zero_point_change_to_the_top_eV": -0.1, "rev-vdW-DF2_prefactor_over_the_top_at_300_°C_per_s": "3.5e+12", "log10_rate_constant_per_s": {"rev-vdW-DF2": [-0.4, 1.9, 3.6], "r²SCAN+rVV10": [-2.6, 0.1, 2.0], "optB88-vdW": [-0.7, 1.7, 3.4], "RPBE": [-2.9, -0.1, 1.8], "range": [2.5, 2.0, 1.8], "range_without_RPBE": [2.2, 1.8, 1.6]}}, "backward": {"rev-vdW-DF2_zero_point_change_to_the_top_eV": 0.01, "rev-vdW-DF2_prefactor_over_the_top_at_300_°C_per_s": "9.3e+12", "log10_rate_constant_per_s": {"rev-vdW-DF2": [-8.1, -4.4, -1.8], "r²SCAN+rVV10": [-10.4, -6.3, -3.4], "optB88-vdW": [-8.2, -4.5, -1.9], "RPBE": [-7.7, -4.1, -1.5], "range": [2.7, 2.2, 1.9], "range_without_RPBE": [2.3, 1.9, 1.6]}}}, "in_rev-vdW-DF2": {"apart": {"CH3O*": "O to 1 Mo", "CH3*": "C to 2 Mo; H to 1 Mo", "O*": "O to 3 Mo"}, "along_the_path": {"before": {"eV_against_the_top_on_the_structures_mesh": -1.22, "parting_C1–O5_Å": 1.43, "bonded": "O to 2 Mo"}, "top": {"eV_against_the_top_on_the_structures_mesh": 0.0, "parting_C1–O5_Å": 1.82, "bonded": "C to 1 Mo; H to 1 Mo; O to 3 Mo"}, "after": {"eV_against_the_top_on_the_structures_mesh": -1.87, "parting_C1–O5_Å": 3.16, "bonded": "C to 1 Mo; O to 3 Mo"}}, "at_the_top": {"bonds_to_the_slab_Å": {"C1–Mo(s)": [2.35], "H2–Mo(s)": [2.15], "O5–Mo(s)": [2.1, 2.33, 2.35]}, "own_bonds_Å": {"C1–H2": 1.14, "C1–H3": 1.09, "C1–H4": 1.09}, "bader_charge_e": -0.85, "bader_charges_e": {"C1": -0.03, "H2": 0.0, "H3": 0.06, "H4": 0.06, "O5": -0.93}, "work_function_eV": {"clean": 4.15, "with_it": 3.9}, "d_band_centre_of_the_bonded_atoms_when_clean_eV": -0.32, "largest_move_of_a_slab_atom_Å": 0.16, "wavenumbers_cm-1": "645i 123 162 223 244 273 417 761 830 1159 1304 1374 2501 3050 3146", "structure_Å": "C1 0.00 0.00 2.09; H2 0.76 0.78 1.76; H3 -0.81 0.49 2.63; H4 0.51 -0.81 2.62; O5 -1.01 -1.02 0.96; Mo(s) 0.20 0.21 -0.24; Mo(s) -2.68 0.12 -0.25; Mo(s) 0.10 -2.68 -0.25"}}, "run_times": ["a search for a fragment's poses with the learned potential PET-MAD (113 atoms): 725 s on 16 vCPUs (Intel Xeon).", "a search for a step's saddles with the learned potential PET-MAD (113 atoms): 1,937 s on 16 vCPUs (Intel Xeon).", "rev-vdW-DF2 search for a saddle and its ends in our DFT code, with the learned potential PET-MAD choosing the steps (113 atoms): 1,216 s on 16 vCPUs (AMD EPYC).", "rev-vdW-DF2 relaxation of a slab in our DFT code (108 atoms): 56 s on 16 vCPUs (AMD EPYC).", "rev-vdW-DF2 single point on a slab in our DFT code, with a search for lower electronic states, 3 runs (108 to 113 atoms): 31 to 1,487 s each on 16 vCPUs (AMD EPYC, Intel Xeon).", "r²SCAN+rVV10 single point on a slab in our DFT code, with a search for lower electronic states, 2 runs (108 to 113 atoms): 227 to 606 s each on 16 vCPUs (AMD EPYC, Intel Xeon).", "optB88-vdW single point on a slab in our DFT code, with a search for lower electronic states, 2 runs (108 to 113 atoms): 95 to 133 s each on 16 vCPUs (AMD EPYC, Intel Xeon).", "RPBE single point on a slab in our DFT code, with a search for lower electronic states, 2 runs (108 to 113 atoms): 83 to 122 s each on 16 vCPUs (AMD EPYC, Intel Xeon).", "searches for saddles and their ends with a learned potential, and not DFT (113 atoms): 23 s on one shared H100.", "rev-vdW-DF2 force constants of an adsorbate by finite differences in our DFT code (113 atoms): 1,204 s on 16 vCPUs (Intel Xeon)."]}